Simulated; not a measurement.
{"formula": "Ca2ScSbO6", "space_group": "C2/m", "property": "elastic stiffness", "method": {"name": "r²SCAN, from the stresses under strains of about 1% with the atoms relaxed, at 0 K", "program": "dft", "known_error": "In our tests of r²SCAN on semiconductors and insulators without moments, the bulk modulus was typically 6% from the measured one (167 crystals), and the shear modulus 4%, mostly too high (57)."}, "notes": ["The constants are the independent ones, in Voigt's notation, with x along a and y in the plane of a and b.", "The first three moduli are a polycrystal's, as Hill's means of Reuss's and Voigt's bounds, and they give the sound speeds and the Debye temperature. The hydrostatic bulk modulus is a single crystal's, in the limit of zero pressure. The minimum conductivity is Cahill's estimate of what vibrations alone would carry in the same solid fully disordered, at high temperature, and isn't the crystal's.", "An elastically stable crystal can still have unstable vibrations.", "The values leave out spin–orbit coupling.", "The remaining notes are on the crystal's structure and ground state.", "The gap in r²SCAN is typically 20 to 30% too narrow, by our tests."], "caution": "The crystal's structure or ground state is in some doubt; see the notes after the results.", "structure": {"cell": {"a": 9.606, "b": 5.604, "c": 5.577, "beta": 125.1}, "sites": [["Ca", "4i", 0.2486, 0, 0.7295], ["Sc", "2a", 0, 0, 0], ["Sb", "2d", 0, 0.5, 0.5], ["O", "4i", 0.2584, 0, 0.1559], ["O", "8j", 0.0569, 0.2547, 0.315]], "relaxed_in": "r²SCAN", "starting_structure": "a calculated one from the Alexandria database"}, "values": {"bulk_modulus_GPa": 165, "shear_modulus_GPa": 89.2, "young_modulus_GPa": 227, "poisson_ratio": 0.27, "elastically_stable": true, "elastic_constants_GPa": {"C11": 288, "C12": 82.7, "C13": 121, "C22": 290, "C23": 104, "C33": 296, "C44": 91.7, "C55": 100, "C66": 71.4, "C15": 1.0, "C25": -15.8, "C35": -20.3, "C46": -4.7}, "density_g_per_cm3": 4.64, "hydrostatic_bulk_modulus_GPa": 164, "bulk_modulus_bounds_GPa": [164, 166], "shear_modulus_bounds_GPa": [87.9, 90.4], "universal_anisotropy_index": 0.15, "bulk_over_shear_modulus": 1.85, "young_moduli_along_x_y_z_GPa": [231, 246, 224], "linear_compressibilities_along_x_y_z_per_TPa": [2.07, 2.25, 1.79], "longitudinal_sound_speed_km_per_s": 7.82, "transverse_sound_speed_km_per_s": 4.39, "mean_sound_speed_km_per_s": 4.88, "debye_temperature_K": 630, "minimum_lattice_thermal_conductivity_W_per_m_K": 1.7}, "ground_state": {"method": "r²SCAN", "program": "dft", "energy_above_hull_meV_per_atom": 23, "magnetic_order": "none"}, "notes_on_the_results": {"notes": ["The remaining notes are on the crystal's structure and ground state.", "The crystal lies 23 meV per atom above another structure of this formula, one from the Materials Project in space group P2_1/c."]}, "run_times": {"this_property": ["r²SCAN relaxation in a fixed cell for the elastic constants, 9 runs (10 atoms, 144 k-points): from 5 s (1 step) to 14 s (4 steps) on 16 vCPUs, summing to 87 s."]}}